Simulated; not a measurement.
{"reaction": "[Sb(OH)₄]⁻ + C₂H₅NO₂ ⇌ [Sb(C₂H₄NO₂)(OH)₃]⁻ + H₂O", "what": "Exchange of hydroxide, oxide or water for C₂H₅NO₂, to give Sb(III) with 1 × glycinate, at a net charge of −1", "ligand": {"name": "glycinate", "as_a_neutral_molecule": "C₂H₅NO₂", "SMILES_without_its_movable_protons,_and_with_its_donors_numbered": "[NH2:1]CC([O-:2])=[O:3]"}, "about": "An equilibrium in water at 25 °C and infinite dilution, of the sort that decides what wet etches, cleans and polishes dissolve and keep in solution. A complex here has one central atom, and is given in its lowest form found, with whatever number of bound waters that has. Ions and ligands are crossed to fill series, so many of these species would really precipitate, polymerise or react further, or form too slowly to be seen, and none of that is considered.", "series": ["Exchange of hydroxide, oxide or water for C₂H₅NO₂, to give M(III) with 1 × glycinate, at a net charge of −1", "Exchange of hydroxide, oxide or water for L, with a charge of 0, to give Sb(III) with 1 × L, at a net charge of −1", "Exchange of hydroxide, oxide or water for C₂H₅NO₂, to give Sb(III) with n × glycinate, at a net charge of −1", "Exchange of hydroxide, oxide or water for C₂H₅NO₂, to give Sb(III) with 1 × glycinate, at a net charge of q"], "method": {"solvent": "There are two models of the water, both inside a continuum. The fuller one gives each solute 12 explicit outer waters, beyond any that are bound to its centre. The other has no outer waters. The continuum has no hydrogen bonds, and hydrates small or highly charged ions too weakly, so without outer waters a reaction that neutralises charge is often too favourable by many powers of ten.", "structures": "The learned potential OrbMol-v2, with a cheap continuum and corrections from DFT, searched the number of bound waters, the donors, the protons' places, the shape and the conformation. The lowest forms were then relaxed in B3LYP-D4 by PySCF, in C-PCM water with SMD's radii, with def2-SVP on H to F, def2-TZVP on heavier atoms (less the main groups' f functions), and diffuse functions on N, chalcogens and halogens. They were ranked by their free energy in ωB97M-V, the main method, less 8 kJ/mol for each bound water, which is our estimate of its gain from outer waters. The lowest was given outer waters, as were any close second and any likely form with one or two more bound waters, which may last only among outer ones. The lowest of those was then taken, by that method and the potential's vibrations, or by DFT's own where those were in doubt. It's used in every method. The model with no outer waters uses the form from which that cluster was begun, which needn't be its own lowest. Except under its clusters, a species is described below as it is with no outer waters.", "outer_waters": "The learned potential searched about 250 arrangements of the outer waters on that form, and B3LYP-D4 relaxed the whole of the likeliest cluster in which the solute keeps its protons and ligands. Its vibrations are from one-sided differences of DFT's forces, less the potential's estimate of their anharmonic error. A solute X has the chemical potential of X(H₂O)₁₂, less that of (H₂O)₁₂ at a twelfth of the liquid's concentration. One minimum so stands for the liquid's many arrangements. Bound waters may come off as it relaxes, which leaves more than 12 outer ones, and those further ones are subtracted at water's own chemical potential. The solute's conformation isn't searched again among the waters, so it may keep an inner hydrogen bond that they would really open. A free ligand, or an ion with only water's ligands, usually has the mean of two or three independent searches. Any CCSD(T) value with outer waters is ωB97M-V's, plus what CCSD(T) changes in the reaction without them, in which each proton is for this counted as H₃O⁺ less H₂O. There is none if a species has another form among the waters.", "free_energies": "All methods share the terms for nuclear motion: a rigid rotor with B3LYP-D4's unscaled harmonic vibrations, from differences of its forces, with Grimme's free-rotor entropy for modes under about 100 cm⁻¹. Small imaginary wavenumbers, which waters' nearly free turns often give, count as real. The terms include the spin's multiplicity and the symmetry number, which for a complex and its clusters is that of its donors on the nearest ideal polyhedron, halved if it's chiral and its ligand isn't. A linear complex has the whole molecule's, if that is larger. Other forms, conformers and orbital degeneracy aren't counted. Solutes are at 1 mol/L, and water is the pure liquid.", "energies": "Final energies are single points by PySCF, in the def2-TZVPD basis with density fitting, in SMD's continuum of water at 25 °C, with SMD18's radii for Br and I and at least 2 Å for each metal. Elements past Kr have def2's scalar-relativistic core potentials, and there is no other relativity, no spin–orbit coupling and no counterpoise correction. The second continuum is C-PCM, with 1.2 times the van der Waals radii (1.32 Å for H, and at least 2.4 Å for metals) and no surface tensions. The values in a vacuum are on the same structures. There most ions with two or more negative charges don't bind their last electrons, which only the basis holds in. CCSD(T) is a composite estimate of its basis limit in a vacuum, with ωB97M-V's solvation energy added: Hartree–Fock in quadruple zeta, MP2's correlation extrapolated from triple and quadruple zeta (both by PySCF), and Psi4's DLPNO-CCSD(T) less its local MP2 in triple zeta, with its normal cut-offs, but for a tight one on pairs and looser ones on triples. The bases are jun-cc-pV(n+d)Z for H, B to F and Al to Cl, cc-pwCVnZ for the d block, and aug-cc-pwCVnZ less its highest diffuse shell for the heavier p block, with core potentials from Cu on. The d block's outer cores and the heavier p block's d shells are correlated, and other cores are frozen. On 14 small reactions of ours, the local approximation was 0.014 eV (0.6% of their mean size) from canonical CCSD(T) on average, and at most 0.04 eV (3%), and bound every complex a little too weakly.", "water": "With outer waters, a water molecule's chemical potential is the step from (H₂O)₁₂ to (H₂O)₁₃, by the means of about 16 searches of each. Without them, it's that of one molecule in the continuum, at 55.34 mol/L.", "properties": "Charges, spins and Wiberg's bond orders are of ωB97M-V's orbitals in SMD, in intrinsic atomic orbitals that are built on the free atoms' Hartree–Fock orbitals. The frontier levels are that calculation's too, where the lowest empty one is often a diffuse state, and the dipole is about the centre of mass.", "tests": "Of 464 species that were searched again with twice the starts, 13 came out over 14 kJ/mol lower with outer waters, which is 2.5 powers of ten in a constant, and 13 as much higher. The largest fall was 25 kJ/mol. Of 925 searches of outer waters on ions that had several, 1 ended over 25 kJ/mol above their middle one, or the lower of two. Such a stray is left out, but wouldn't be noticed in a complex with a ligand, which nearly always has only one. In 189 reactions with no outer waters, ωB97M-V/def2-QZVPPD was 2.9 kJ/mol from the main method on average (4.2% of their free energies' mean size). In 189 reactions with no outer waters, ωB97M-V by Psi4 was 0.9 kJ/mol from the main method on average (1.3% of their free energies' mean size).", "runs": "The runs below include those on rival forms, whose warnings needn't apply to the forms that are used."}, "results": [{"model": "with 12 outer waters", "equation": "[Sb(OH)₄]⁻ + C₂H₅NO₂ ⇌ [Sb(C₂H₄NO₂)(OH)₃]⁻ + H₂O", "known_error": "We found too few measured constants of this sort to check it. As a rough guide, this is the check of our binding constants. Against 553 binding constants that were measured, or follow from measured constants, ωB97M-V's values with 12 outer waters were 2.5 powers of ten off on average (50% of their mean size), with a mean error of +1.8.", "scatter": "Independent searches of one solute's outer waters scatter by about 6 kJ/mol, which here is a standard deviation of about 1.3 in the value.", "log₁₀ K of exchange": {"ωB97M-V": 1.3, "PBE0-D3(BJ)": 0.9, "r²SCAN-D4": -0.4, "CCSD(T)": 1.9}, "agreement": "The 4 methods differ in sign, and span 2.3, or 177% of ωB97M-V's value. They share the structures and the model of the water, whose errors aren't in that spread."}, {"model": "with no outer waters", "equation": "[Sb(OH)₄]⁻ + C₂H₅NO₂ ⇌ [Sb(C₂H₄NO₂)(OH)₃]⁻ + H₂O", "known_error": "We found too few measured constants of this sort to check it. As a rough guide, this is the check of our binding constants. Against 553 binding constants that were measured, or follow from measured constants, ωB97M-V's values with no outer waters were 9.3 powers of ten off on average (185% of their mean size), with a mean error of +9.3.", "log₁₀ K of exchange": {"ωB97M-V": 4.1, "PBE0-D3(BJ)": 4.8, "r²SCAN-D4": 3.7, "LC-ωPBE-D3(BJ)": 4.4, "CCSD(T)": 4.6}, "agreement": "The 5 methods agree in sign, and span 1.1, or 27% of ωB97M-V's value. They share the structures and the model of the water, whose errors aren't in that spread.", "in_another_continuum": {"ωB97M-V in C-PCM": 5.7}}], "free_energy's_parts_kJ_per_mol": {"ωB97M-V energy in a vacuum": -171.7, "ωB97M-V SMD solvation": 131.5, "B3LYP-D4 nuclear motion, with spin and symmetry": 17.0, "total with no outer waters": -23.2, "ωB97M-V change to the model with outer waters": 15.8, "total with 12 outer waters": -7.4}, "species": [{"species": "[Sb(OH)₄]⁻", "spin": "singlet", "coordination_number": 4, "shape": "seesaw", "bonds_to_the_centre": [{"donor": "OH", "B3LYP-D4_lengths_Å": [2.046, 2.047, 2.145, 2.206], "ωB97M-V_bond_orders": [0.63, 0.63, 0.52, 0.46]}], "ωB97M-V_charges_e": {"Sb": 1.53, "OH, on average": -0.63}, "most_positive_proton": {"on": "O", "ωB97M-V_charge_e": 0.38, "B3LYP-D4_bond_length_Å": 0.971}, "ωB97M-V_levels_eV": {"highest filled": -8.727, "lowest empty": 1.057}, "ωB97M-V_dipole_D": 5.67, "ωB97M-V_SMD_solvation_energy_kJ_per_mol": -292.5, "CCSD_T1_diagnostic": 0.0166, "B3LYP-D4_zero_point_energy_kJ_per_mol": 130.6, "symmetry_number": 2, "searched": {"relaxations by the learned potential": 264, "constitutions ranked by DFT": 8, "forms that DFT began to relax": 7}, "other_forms": [{"form": "[SbO(OH)₂]⁻", "spin": "singlet", "shape": "trigonal pyramidal", "donors": {"OH": 2, "O": 1}, "free_energy_above_it_with_no_outer_waters_kJ_per_mol": {"ωB97M-V": 14.5, "PBE0-D3(BJ)": 12.0, "r²SCAN-D4": 15.4, "LC-ωPBE-D3(BJ)": 11.3}}], "its_clusters_with_outer_waters": [{"hydrogen_bonds_given_to_the_outer_waters": 3, "hydrogen_bonds_taken_from_them": 6, "ωB97M-V_charge_on_them_e": -0.43, "B3LYP-D4_bonds_to_the_centre_Å": {"OH": [2.039, 2.039, 2.157, 2.272]}, "ωB97M-V_chemical_potential_less_that_with_no_outer_waters_kJ_per_mol": -0.2}, {"hydrogen_bonds_given_to_the_outer_waters": 4, "hydrogen_bonds_taken_from_them": 6, "ωB97M-V_charge_on_them_e": -0.41, "B3LYP-D4_bonds_to_the_centre_Å": {"OH": [2.044, 2.045, 2.158, 2.257]}, "ωB97M-V_chemical_potential_less_that_with_no_outer_waters_kJ_per_mol": 1.3}, {"hydrogen_bonds_given_to_the_outer_waters": 4, "hydrogen_bonds_taken_from_them": 8, "ωB97M-V_charge_on_them_e": -0.54, "B3LYP-D4_bonds_to_the_centre_Å": {"OH": [2.044, 2.053, 2.189, 2.212]}, "ωB97M-V_chemical_potential_less_that_with_no_outer_waters_kJ_per_mol": -2.4}]}, {"species": "C₂H₅NO₂", "spin": "singlet", "the_ligands'_movable_protons_are_on": {"amine N": 1}, "most_positive_proton": {"on": "N", "ωB97M-V_charge_e": 0.39, "B3LYP-D4_bond_length_Å": 1.029}, "ωB97M-V_most_negative_donor's_charge_e": -0.76, "ωB97M-V_levels_eV": {"highest filled": -9.966, "lowest empty": 1.012}, "ωB97M-V_dipole_D": 15.44, "ωB97M-V_SMD_solvation_energy_kJ_per_mol": -195.6, "CCSD_T1_diagnostic": 0.016, "B3LYP-D4_zero_point_energy_kJ_per_mol": 213.5, "symmetry_number": 1, "searched": {"relaxations by the learned potential": 264, "constitutions ranked by DFT": 4, "forms that DFT began to relax": 11}, "its_clusters_with_outer_waters": [{"hydrogen_bonds_given_to_the_outer_waters": 3, "hydrogen_bonds_taken_from_them": 3, "ωB97M-V_charge_on_them_e": -0.06, "ωB97M-V_chemical_potential_less_that_with_no_outer_waters_kJ_per_mol": -8.4}, {"hydrogen_bonds_given_to_the_outer_waters": 2, "hydrogen_bonds_taken_from_them": 3, "ωB97M-V_charge_on_them_e": -0.11, "ωB97M-V_chemical_potential_less_that_with_no_outer_waters_kJ_per_mol": -5.4}, {"hydrogen_bonds_given_to_the_outer_waters": 3, "hydrogen_bonds_taken_from_them": 5, "ωB97M-V_charge_on_them_e": -0.12, "ωB97M-V_chemical_potential_less_that_with_no_outer_waters_kJ_per_mol": -6.4}]}, {"species": "[Sb(C₂H₄NO₂)(OH)₃]⁻", "spin": "singlet", "coordination_number": 4, "shape": "seesaw", "opposite_each_other": ["OH and amine N of C₂H₄NO₂"], "bonds_to_the_centre": [{"donor": "amine N of C₂H₄NO₂", "B3LYP-D4_lengths_Å": [2.541], "ωB97M-V_bond_orders": [0.27]}, {"donor": "OH", "B3LYP-D4_lengths_Å": [2.011, 2.043, 2.094], "ωB97M-V_bond_orders": [0.7, 0.65, 0.59]}], "ωB97M-V_charges_e": {"Sb": 1.54, "C₂H₄NO₂": -0.75, "OH, on average": -0.6}, "most_positive_proton": {"on": "O", "ωB97M-V_charge_e": 0.384, "B3LYP-D4_bond_length_Å": 0.971}, "ωB97M-V_levels_eV": {"highest filled": -8.94, "lowest empty": 1.018}, "ωB97M-V_dipole_D": 15.23, "ωB97M-V_SMD_solvation_energy_kJ_per_mol": -325.8, "CCSD_T1_diagnostic": 0.0165, "B3LYP-D4_zero_point_energy_kJ_per_mol": 283.1, "symmetry_number": 1, "searched": {"relaxations by the learned potential": 176, "constitutions ranked by DFT": 22, "forms that DFT began to relax": 9}, "B3LYP-D4_harmonic_wavenumbers_cm⁻¹": "40 54 96 104 120 126 154 190 212 248 258 273 297 439 479 501 530 561 587 676 692 810 847 895 943 1065 1089 1131 1166 1286 1360 1412 1457 1566 1582 3034 3089 3367 3477 3553 3770 3782", "B3LYP-D4_atoms_Å": "Sb 0.000 0.000 0.000; N -0.069 -1.403 2.117; C 1.208 -1.587 2.814; C 1.664 -0.359 3.612; O 0.908 0.654 3.656; O 2.775 -0.460 4.195; H -0.412 -2.306 1.780; H -0.780 -1.042 2.758; H 1.173 -2.435 3.520; H 1.991 -1.823 2.075; O -0.639 1.433 -1.387; O -0.192 1.521 1.301; O -1.933 -0.652 0.109; H -0.444 1.121 -2.285; H 0.148 1.231 2.184; H -2.441 -0.208 -0.590", "its_clusters_with_outer_waters": [{"hydrogen_bonds_given_to_the_outer_waters": 3, "hydrogen_bonds_taken_from_them": 7, "ωB97M-V_charge_on_them_e": -0.46, "B3LYP-D4_bonds_to_the_centre_Å": {"amine N of C₂H₄NO₂": [2.515], "OH": [2.009, 2.064, 2.111]}, "ωB97M-V_chemical_potential_less_that_with_no_outer_waters_kJ_per_mol": -0.4}], "the_first_cluster's_B3LYP-D4_atoms_Å": "Sb 0.000 0.000 0.000; N -0.070 -1.921 1.621; C 1.064 -2.056 2.535; C 1.015 -1.103 3.728; O 0.049 -0.301 3.849; O 1.973 -1.187 4.548; H -0.070 -2.699 0.951; H -0.953 -1.976 2.130; H 1.148 -3.079 2.942; H 2.001 -1.860 1.988; O -0.568 1.702 -1.111; O -0.475 1.141 1.584; O -1.908 -0.724 -0.306; H -0.460 1.431 -2.047; H -0.326 0.650 2.428; H -2.502 0.023 -0.538; O -2.437 -4.547 1.111; H -3.170 -5.107 0.816; H -2.845 -3.659 1.295; O -0.787 3.783 1.839; H -0.380 4.215 1.073; H -0.599 2.814 1.717; O -0.381 -4.031 -0.689; H -1.157 -4.255 -0.125; H -0.733 -3.434 -1.380; O 4.010 -2.975 4.242; H 3.272 -2.323 4.345; H 4.673 -2.700 4.892; O -3.498 3.305 1.484; H -3.472 2.777 0.651; H -2.560 3.582 1.614; O -3.947 1.690 3.629; H -4.909 1.597 3.703; H -3.804 2.255 2.824; O -3.187 1.784 -0.807; H -3.640 2.012 -1.633; H -2.206 1.895 -0.990; O -2.726 -0.782 3.828; H -3.128 0.115 3.739; H -1.757 -0.633 3.823; O -1.443 -2.095 -2.568; H -2.244 -2.416 -3.008; H -1.755 -1.617 -1.752; O -0.364 0.296 -3.642; H -0.764 -0.555 -3.348; H -0.926 0.595 -4.372; O -3.452 -2.062 1.494; H -3.219 -1.640 2.357; H -2.904 -1.570 0.832; O 1.941 0.451 6.728; H 1.945 -0.141 5.932; H 2.717 0.178 7.240"}], "run_times": ["a search by a learned potential (OrbMol-v2, with a cheap continuum), with single points by B3LYP-D4 in C-PCM water in PySCF, 4 runs (3 to 10 atoms): 18 to 89 s each on 8 vCPUs (AMD EPYC, Intel Xeon).", "relaxation of the likeliest forms by B3LYP-D4 in C-PCM water, in PySCF, 5 runs (3 to 12 atoms): 17 to 198 s each on 4 vCPUs (AMD EPYC).", "a search by a learned potential (OrbMol-v2, with a cheap continuum), with single points and forces by B3LYP-D4 in C-PCM water in PySCF, 2 runs (12 to 22 atoms): 98 to 730 s each on 8 vCPUs (AMD EPYC).", "vibrations by B3LYP-D4 in C-PCM water, in PySCF, 4 runs (3 to 10 atoms): 5 to 127 s each on 4 vCPUs (AMD EPYC).", "def2-TZVPD single points in PySCF, in four functionals in SMD water, and in ωB97M-V also in C-PCM and a vacuum, 10 runs (3 to 16 atoms): 11 to 413 s each on 4 vCPUs (AMD EPYC, Intel Xeon).", "a search for forms with more bound waters by a learned potential (OrbMol-v2, with a cheap continuum), with single points by B3LYP-D4 in C-PCM water in PySCF, 2 runs (12 to 19 atoms): 28 to 64 s each on 8 vCPUs (AMD EPYC, Intel Xeon).", "a search of outer waters by a learned potential (OrbMol-v2, with a cheap continuum), 7 runs (45 to 52 atoms): 600 to 1,175 s each on 32 vCPUs (AMD EPYC).", "relaxation with outer waters by B3LYP-D4 in C-PCM water, in PySCF, 7 runs (45 to 52 atoms): 357 to 808 s each on 16 vCPUs (AMD EPYC).", "vibrations with outer waters by B3LYP-D4 in C-PCM water, in PySCF, 8 runs (45 to 52 atoms): 1,447 to 2,010 s each on 32 vCPUs (AMD EPYC, Intel Xeon).", "def2-TZVPD single points in PySCF, in three functionals in SMD water, 7 runs (45 to 52 atoms): 569 to 1,015 s each on 16 vCPUs (AMD EPYC, Intel Xeon).", "relaxation of the likeliest forms by B3LYP-D4 in C-PCM water, in PySCF (19 atoms): 818 s on 8 vCPUs (Intel Xeon).", "vibrations by B3LYP-D4 in C-PCM water, in PySCF (16 atoms): 193 s on 16 vCPUs (Intel Xeon)."]}